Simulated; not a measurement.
{"formula": "Cs2ReI5Br", "space_group": "I4mm", "property": "altermagnetism and spin splitting", "method": {"name": "r²SCAN+rVV10", "program": "dft", "known_error": "Its classing of a given order agreed with a second analysis for all 137 antiferromagnets in our tests, so it is as sure as the calculated order and structure."}, "notes": ["The values leave out spin–orbit coupling.", "The remaining notes are on the crystal's structure and ground state.", "Without a U, the gap in r²SCAN+rVV10 of a compound with moments on an open d shell can be several times too narrow.", "With spin–orbit coupling a gap in r²SCAN+rVV10 is usually too narrow, so it needn't be nearer the real one than the gap without.", "The magnetic orders were compared without spin–orbit coupling, which is strong on Re, and can change which is lowest.", "r²SCAN+rVV10 can choose the wrong magnetic order, or give one to a crystal that really has none."], "structure": {"cell": {"a": 7.998, "c": 11.273}, "sites": [["Cs", "4b", 0, 0.5, 0], ["Re", "2a", 0, 0, 0.2489], ["I", "2a", 0, 0, 0.4905], ["I", "8c", 0.242, 0.242, 0.2498], ["Br", "2a", 0, 0, 0.024]], "relaxed_in": "r²SCAN+rVV10", "starting_structure": "a calculated one from the Alexandria database"}, "values": {"is_altermagnet": false, "largest_spin_moment_within_a_sphere_μB": 1.97}, "ground_state": {"method": "r²SCAN+rVV10", "program": "dft", "energy_above_hull_meV_per_atom": 6, "magnetic_order": "antiferromagnetic"}, "notes_on_the_results": {"notes": ["In the calculated order, spins are opposed in 2/3 of the Re–Re pairs at 7.99 Å and in none at 11.27 Å. The real crystal's pattern can be another.", "It isn't an altermagnet, since a translation takes one spin's atoms to the other's, which makes the two spins' bands the same at every k-point. None of the orders that were searched is one."]}}